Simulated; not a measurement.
{"title": "Dissociative adsorption, on bare cubic TaN(100), distorted: SiH(NMe₂)₃ dissociates at its bond to NMe₂", "sort": "dissociative adsorption", "process": "Steps of this sort occur in chemical vapour and atomic layer deposition. These molecules and this surface are one of many combinations that were calculated for comparison, and need not be a working process.", "equation": "SiH(NMe₂)₃ → SiH(NMe₂)₂* + NMe₂*", "notation": "A star marks what is bound to the surface. NMe₂ is dimethylamido.", "surface": "bare cubic TaN(100), distorted", "molecules": ["SiH(NMe₂)₃, tris(dimethylamino)silane (3DMAS)"], "series": [{"series": "on several surfaces: SiH(NMe₂)₃ dissociates at its bond to NMe₂", "what_changes": "the surface", "here": "bare cubic TaN(100), distorted"}, {"series": "on bare cubic TaN(100), distorted: a precursor of Si dissociates at its bond to NMe₂", "what_changes": "the rest of the precursor", "here": "SiH(NMe₂)₃"}], "method": {"slab": "The slab was cut from the bulk crystal, with 3 atomic layers. The lowest is held at the bulk's places. The best arrangements from annealing with the learned potential PET-MAD-S were at most 0.01 eV lower in DFT. The cell has r²SCAN+rVV10's own lattice constants. Real cubic TaN has vacancies. This perfect, thin slab distorts, which lifts one top N in four and lowers the energy by about 0.17 eV for each top Ta. That pattern is this cell's, not a measured one, and an adsorbate can change it. For this record DFT relaxed all but the 32 held atoms of the slab's 96 (Ta₄₈N₄₈), in a periodic cell of 12.41 by 12.41 Å at 90° (1.54 nm²) that is 22.5 Å high.", "dft": "Plane-wave PAW DFT in our DFT code, with a cutoff of 510 eV (around which the plane waves fade out), a 3×3 mesh of k-points centred on Γ, Gaussian smearing of 0.2 eV and a dipole correction. Each gas is one molecule in a box, at the same cutoff. Structures were converged on r²SCAN+rVV10's own forces, to 0.03 eV/Å unless a doubt says otherwise, by our optimiser, in which a learned potential only chooses the next point. Each energy is then a single point with a search for lower electronic states, magnetic ones included. The values in rev-vdW-DF2 and RPBE are such single points on r²SCAN+rVV10's structures, and not those methods' own minima or saddles. RPBE has no dispersion term, so can put a state that dispersion binds, as it does a large adsorbed molecule, far too high.", "search": "Paths were searched with the potential PET-MAD (PET-MAD-S 1.6, learned from r²SCAN without spin), with D3(BJ) added. From 18 choices of reacting atoms it relaxed 325 poses with the bonds half made, tried to climb from 48 of them to saddles, and drove the bonds from 30 other starts, and found 10 paths, repeats included. The choices were of these sorts: with the molecule's Si brought to an N atom bonded to five Ta, and its N to a Ta atom bonded to five N; over one Ta atom; with the molecule's Si brought to a Ta atom bonded to five N, and its N to a Ta atom bonded to five N; with only the ligand brought to a Ta atom bonded to five N. A second learned potential made 185 further searches for saddles and relaxed 200 poses of the adsorbed gas. 3 of the lowest paths were then tried in DFT. The record gives one that runs downhill from the gas if there is one, and otherwise the lowest, preferring those without side reactions. Each saddle has a negative curvature in DFT, and was followed down on both sides. A lower path, or another reaction altogether, may exist. Any barrier between the gas and the path's start wasn't searched for in DFT.", "zero_point_terms": "They are harmonic, from the vibrations of 18 atoms at and around the reacting bonds, with all the others held. Each is for r²SCAN+rVV10's own states, and needn't suit a method whose value is between others. None is given for a value whose free molecule isn't wholly among those atoms. ", "warnings": "The optimiser's points go through the program's interface for dynamics, which can warn of a trajectory's energy whenever the search jumps to an unrelated structure. A real change of electronic state at a given structure shows against its single point, and is then listed as a doubt."}, "known_errors": ["This sort of step missed our check against measurements. Against 10 barriers from the gas to the dissociation of H₂, CH₄ and NH₃ on elemental metals, derived from experiments, r²SCAN+rVV10 was off by 0.34 eV on average (55% of their mean size), and too low in 9. Of 24 differences over 0.3 eV between those cases, r²SCAN+rVV10 had the right sign in 24, and was off by 0.26 eV (35%) on average. Most of the references are for a rigid face, where ours relaxes. That of H₂ on Ru is on the way in from the gas, where ours is a later saddle. No precursor was checked.", "In 97 random steps of this kind, searched with one potential, a second search with twice the tries found a path more than 0.1 eV lower, or one with no barrier, in 16, where barriers averaged 0.9 eV. Three slower ones hadn't ended, and neither search can find a mechanism that wasn't among its routes.", "On our structures, mostly of non-metals, VASP's single points repeated 133 of r²SCAN+rVV10's barriers to 0.008 eV on average (1% of their mean size), and 159 reaction energies to 0.012 eV (1%). A finer k-mesh moved such values by under 0.01 eV on average (under 1%), and by 0.17 eV at most.", "This face's energies depend on the slab's thickness. Molecules and reactions weren't tested so. ", "Energies are electronic ones, extrapolated to no smearing, with no zero-point, thermal or entropy terms and no spin–orbit coupling. They hold for this slab and coverage, and the slab's size wasn't varied for this case."], "doubts": ["Some of these results are doubtful; see the notes after them."], "reacting_bonds": {"site_and_mechanism": "with the molecule's Si brought to a Ta atom bonded to five N, and its N to a Ta atom bonded to five N", "bonds_to_break": ["Si97–N109"], "pairs_that_the_search_drew_together": ["Si97–Ta74", "N109–Ta79"]}, "outcome": "One saddle was found on the path.", "values": [{"quantity": "barrier", "definition": "The energy of the saddle less that of the adsorbed complex. The path itself starts 0.14 eV above the latter, and no barrier between those two was calculated.", "eV": {"r²SCAN+rVV10": 0.3, "rev-vdW-DF2": 0.14, "RPBE": 0.12}, "agreement": "The slab's 2 methods with dispersion span 0.16 eV, or 53% of r²SCAN+rVV10's value.", "zero_point_term_to_add_eV": {"r²SCAN+rVV10": -0.04}}, {"quantity": "saddle's energy from the gas", "definition": "The energy of the saddle less that of the reactants apart. It's negative where the saddle lies below the gas's level.", "eV": {"r²SCAN+rVV10": -2.3, "rev-vdW-DF2": -1.88, "RPBE": 0.39}, "agreement": "The slab's 2 methods with dispersion agree on the sign, and span 0.42 eV, or 18% of r²SCAN+rVV10's value. RPBE, without dispersion, has the opposite sign to r²SCAN+rVV10."}, {"quantity": "reverse barrier, with further reactions", "definition": "The energy of the saddle less that of the path's end. It isn't that of the equation as written, since other bonds have changed too (in the path's end, Ta75–Si97, Ta75–H98 and N90–Si97 formed, and Si97–H98 parted).", "eV": {"r²SCAN+rVV10": 0.69, "rev-vdW-DF2": 0.28, "RPBE": 0.39}, "agreement": "The slab's 2 methods with dispersion span 0.41 eV, or 59% of r²SCAN+rVV10's value.", "zero_point_term_to_add_eV": {"r²SCAN+rVV10": 0.01}}, {"quantity": "largest rise", "definition": "Each method's own largest rise from one state to a later one, between the reactants and the products, among the states that it calculated. In r²SCAN+rVV10 it's from the adsorbed complex to the saddle.", "eV": {"r²SCAN+rVV10": 0.3, "rev-vdW-DF2": 0.14, "RPBE": 0.39}, "agreement": "The slab's 2 methods with dispersion span 0.16 eV, or 53% of r²SCAN+rVV10's value.", "zero_point_term_to_add_eV": {"r²SCAN+rVV10": -0.04}}, {"quantity": "adsorption energy", "definition": "The energy of the adsorbed complex less that of the reactants apart. It's negative where the gas binds, before it reacts. Only places near the reacting sites were searched.", "eV": {"r²SCAN+rVV10": -2.6, "rev-vdW-DF2": -2.02, "RPBE": 0.27}, "agreement": "The slab's 2 methods with dispersion agree on the sign, and span 0.58 eV, or 22% of r²SCAN+rVV10's value. RPBE, without dispersion, has the opposite sign to r²SCAN+rVV10."}, {"quantity": "reaction energy, with further reactions", "definition": "The energy of the path's end less that of the reactants apart. It's negative where the step releases energy. The product is the minimum in which this path ends, and may not be the lowest. It isn't that of the equation as written, since other bonds have changed too (in the path's end, Ta75–Si97, Ta75–H98 and N90–Si97 formed, and Si97–H98 parted).", "eV": {"r²SCAN+rVV10": -3.0, "rev-vdW-DF2": -2.16, "RPBE": 0.0}, "agreement": "The slab's 2 methods with dispersion agree on the sign, and span 0.84 eV, or 28% of r²SCAN+rVV10's value."}, {"quantity": "reaction energy to the lowest product found", "definition": "The same equation's energy, to the lowest product of a separate search over sites and conformers, which a learned potential proposed and DFT relaxed. No path to that product was calculated. This case's series take this value. Its route or site, before it relaxed: with the molecule's Si brought to a Ta atom bonded to five N, and its N to a Ta atom bonded to five N. In it Ta74 is bonded to N58, N90, N89, N86 and N85; Ta79 is bonded to N109, N90, N91, N95, N94 and N63; Si97 is bonded to H98, N118, N100 and Ta75; N109 is bonded to C108, C110 and Ta79.", "eV": {"r²SCAN+rVV10": -3.16, "rev-vdW-DF2": -2.73, "RPBE": -0.7}, "agreement": "The slab's 2 methods with dispersion agree on the sign, and span 0.43 eV, or 14% of r²SCAN+rVV10's value. RPBE, without dispersion, has the same sign as r²SCAN+rVV10."}], "notes": ["No rate is given, since the barrier or the vibrations that were calculated don't support one.", "rev-vdW-DF2's values are less sure, since the program warned of the saddle, the path's end and the adsorbed complex (density in vacuum).", "In rev-vdW-DF2 the atoms' moments differ much from r²SCAN+rVV10's in the surface before the step, the saddle, the path's end and the adsorbed complex.", "RPBE's values are less sure, since the program warned of the saddle, the path's end and the adsorbed complex (density in vacuum).", "In RPBE the atoms' moments differ much from r²SCAN+rVV10's in the surface before the step, the saddle, the path's end and the adsorbed complex."], "states": {"about": "All of these are r²SCAN+rVV10's, unless a key names another method. An atom's number is its place in the cell, and a bonded neighbour is any atom within about 1.3 times the sum of the covalent radii, which at a saddle can be a mere contact. Energies count from the surface before the step, with any arriving gas far away. An imaginary wavenumber is from DFT's curvature along a direction that the optimiser's model gave, so its size is a lower limit. Stiff vibrations are the harmonic ones above 1300 cm⁻¹, of the atoms around the reacting bonds alone. Atoms' moments are Hirshfeld's. Where a molecule has no bound empty level, its LUMO is a state of its box. A d band's centre is taken from 10 eV below the Fermi level to 5 eV above. The dipole is the whole cell's, and is positive where its positive end is on top.", "in_order": [{"state": "the surface before the step", "is": "a minimum", "bonded_neighbours_Å": {"Ta74": "N58 2.12, N90 2.15, N89 2.19, N86 2.20, N85 2.38", "Ta79": "N63 2.13, N90 2.15, N91 2.21, N94 2.26, N95 2.31"}, "bader_charges_e": {"Ta74": 1.82, "Ta79": 1.81}, "moments_muB": {"cell": 0.12, "Ta74": -0.01, "Ta79": 0.01}, "work_function_eV": 3.34, "d_band_centres_from_the_fermi_level_eV": {"Ta74": -0.02, "Ta79": -0.02}, "dipole_e_Å": 0.33}, {"state": "the arriving gas", "is": "a molecule of SiC₆H₁₉N₃", "lengths_Å": {"Si97–N109": 1.72}, "stiff_vibrations_per_cm": [2167], "bonded_neighbours_Å": {"Si97": "H98 1.49, N100 1.71, N118 1.72, N109 1.72", "N109": "C110 1.45, C108 1.45, Si97 1.72"}, "bader_charges_e": {"Si97": 3.12, "N109": -1.54}, "homo_lumo_gap_eV": {"r²SCAN+rVV10": 4.7}}, {"state": "the adsorbed complex", "is": "a minimum off the path, the lowest that was found with the gas whole, which may lie at another site", "energy_eV": -2.6, "lengths_Å": {"Si97–N109": 1.97, "Si97–N89": 1.79, "N100–Ta78": 2.29}, "stiff_vibrations_per_cm": [1363, 1816], "bonded_neighbours_Å": {"Ta78": "N89 2.21, N93 2.22, N90 2.23, N62 2.25, N94 2.29, N100 2.29", "N89": "Si97 1.79, Ta77 2.14, Ta73 2.20, Ta78 2.21, Ta74 2.35", "Si97": "H98 1.56, N118 1.76, N89 1.79, N100 1.97, N109 1.97", "N100": "C99 1.47, C101 1.48, Si97 1.97, Ta78 2.29", "N109": "C108 1.47, C110 1.48, Si97 1.97, Ta73 2.29"}, "bader_charges_e": {"Ta78": 1.94, "N89": -1.89, "Si97": 3.01, "N100": -1.36, "N109": -1.36, "sum over the atoms from the gas": 0.08}, "moments_muB": {"cell": 0.26, "Ta78": 0.01, "N89": 0.0, "Si97": 0.0, "N100": 0.0, "N109": 0.0}, "work_function_eV": 2.73, "dipole_e_Å": 0.78, "other_bonds_since_the_reactants": "Ta73–N109, Ta74–H98, Ta78–N100 and N89–Si97 formed, and Ta36–N95, Ta44–N87 and Ta46–N89 parted"}, {"state": "the path's start", "is": "a minimum", "energy_eV": -2.46, "lengths_Å": {"Si97–N109": 1.98, "Si97–Ta74": 3.08, "N109–Ta79": 2.22}, "other_bonds_since_the_reactants": "Ta74–N118, Ta75–Si97, Ta75–H98 and N90–Si97 formed, and Ta47–N90 and Ta75–N90 parted"}, {"state": "the saddle", "is": "a saddle", "energy_eV": -2.3, "lengths_Å": {"Si97–N109": 2.56, "Si97–Ta74": 3.02, "N109–Ta79": 2.15}, "imaginary_wavenumber_per_cm": 70, "stiff_vibrations_per_cm": [1972], "bonded_neighbours_Å": {"Ta74": "N89 2.24, N86 2.24, N58 2.29, N118 2.29, N85 2.37, N90 2.40", "Ta79": "N109 2.15, N91 2.21, N94 2.30, N95 2.32, N63 2.34, N90 2.39", "Si97": "H98 1.52, N90 1.69, N100 1.72, N118 1.86", "N109": "C108 1.44, C110 1.45, Ta79 2.15"}, "bader_charges_e": {"Ta74": 1.8, "Ta79": 1.9, "Si97": 3.07, "N109": -1.2, "sum over the atoms from the gas": 0.16}, "moments_muB": {"cell": 0.47, "Ta74": 0.0, "Ta79": 0.0, "Si97": 0.0, "N109": 0.0}, "work_function_eV": 2.76, "dipole_e_Å": 0.87, "other_bonds_since_the_reactants": "Ta74–N118 and N90–Si97 formed, and Ta47–N90 and Ta75–N90 parted"}, {"state": "the path's end", "is": "a minimum", "energy_eV": -3.0, "lengths_Å": {"Si97–N109": 3.08, "Si97–Ta74": 2.9, "N109–Ta79": 2.09}, "stiff_vibrations_per_cm": [1722], "bonded_neighbours_Å": {"Ta74": "N86 2.22, N85 2.23, N118 2.24, N58 2.27, N89 2.31", "Ta79": "N109 2.09, N91 2.24, N94 2.28, N90 2.34, N95 2.41, N63 2.44", "Si97": "N90 1.73, N100 1.74, N118 1.88, H98 1.85, Ta75 2.57", "N109": "C108 1.42, C110 1.43, Ta79 2.09"}, "bader_charges_e": {"Ta74": 1.71, "Ta79": 1.98, "Si97": 2.29, "N109": -1.19, "sum over the atoms from the gas": -0.32}, "moments_muB": {"cell": 0.58, "Ta74": 0.0, "Ta79": 0.0, "Si97": 0.0, "N109": 0.0}, "work_function_eV": 3.15, "dipole_e_Å": 0.4, "other_bonds_since_the_reactants": "Ta74–N118, Ta75–Si97, Ta75–H98 and N90–Si97 formed, and Ta47–N90, Ta74–N90, Ta75–N90 and Si97–H98 parted"}]}, "structures": {"about": "Positions in Å of the reacting groups and the atoms that hold them, with the vacuum along +z. The slab is periodic in its plane, so two bonded atoms may be printed a cell apart. The minima and saddles are r²SCAN+rVV10's.", "the path's start": "N58 10.84 7.67 8.14; N63 13.99 10.68 8.12; Ta74 10.98 7.93 10.43; Ta75 10.76 10.87 10.18; Ta79 13.72 10.71 10.43; N85 9.30 6.23 10.35; N86 9.23 9.29 10.33; N89 12.38 6.16 10.51; N90 12.91 8.78 11.56; N91 12.34 12.43 10.41; N94 15.56 9.29 10.35; N95 15.45 12.40 10.34; Si97 12.05 9.62 12.78; H98 10.98 10.69 12.35; C99 11.27 10.38 15.36; N100 12.12 9.56 14.53; C101 13.00 8.70 15.29; H102 10.63 9.77 16.02; H103 10.63 11.02 14.76; H104 11.86 11.04 16.02; H105 13.62 8.10 14.63; H106 12.43 8.01 15.93; H107 13.67 9.28 15.95; C108 13.17 12.29 13.19; N109 13.49 10.98 12.62; C110 14.73 10.53 13.27; H111 12.18 12.63 12.87; H112 13.91 13.05 12.89; H113 13.18 12.24 14.29; H114 15.56 11.20 13.01; H115 14.99 9.52 12.95; H116 14.62 10.54 14.36; C117 9.38 8.53 13.16; N118 10.69 8.19 12.62; C119 11.14 6.97 13.32; H120 9.42 8.57 14.26; H121 8.63 7.76 12.89; H122 9.03 9.49 12.78; H123 11.07 7.11 14.41; H124 10.49 6.13 13.05; H125 12.16 6.71 13.05", "the saddle": "N58 10.86 7.61 8.14; N63 13.99 10.68 8.11; Ta74 10.99 7.92 10.40; Ta75 10.71 10.93 10.15; Ta79 13.78 10.77 10.43; N85 9.31 6.25 10.36; N86 9.24 9.32 10.34; N89 12.38 6.18 10.55; N90 12.90 8.85 11.53; N91 12.28 12.40 10.49; N94 15.55 9.30 10.37; N95 15.46 12.37 10.31; Si97 12.00 9.42 12.83; H98 11.12 10.63 12.58; C99 12.19 10.46 15.38; N100 12.45 9.36 14.48; C101 13.35 8.37 15.04; H102 11.68 10.12 16.30; H103 11.54 11.20 14.91; H104 13.11 10.97 15.69; H105 13.66 7.66 14.27; H106 12.88 7.81 15.86; H107 14.26 8.84 15.43; C108 13.59 12.52 13.00; N109 13.84 11.18 12.54; C110 15.00 10.62 13.21; H111 12.55 12.81 12.88; H112 14.22 13.30 12.46; H113 13.88 12.66 14.05; H114 15.94 11.13 12.91; H115 15.11 9.56 12.98; H116 14.93 10.73 14.30; C117 9.39 8.49 13.22; N118 10.69 8.10 12.67; C119 11.08 6.84 13.34; H120 9.45 8.56 14.32; H121 8.63 7.73 12.98; H122 9.06 9.44 12.82; H123 11.06 6.96 14.42; H124 10.36 6.05 13.06; H125 12.07 6.52 13.02", "the path's end": "N58 11.02 7.66 8.04; N63 13.97 10.69 8.21; Ta74 10.76 7.81 10.29; Ta75 10.88 10.80 10.39; Ta79 13.82 10.73 10.64; N85 9.27 6.15 10.41; N86 9.15 9.34 10.32; N89 12.41 6.20 10.44; N90 13.35 8.82 11.90; N91 12.38 12.44 10.45; N94 15.60 9.35 10.31; N95 15.48 12.43 10.26; Si97 11.84 9.50 12.38; H98 10.50 10.75 12.18; C99 11.15 11.05 14.68; N100 11.94 10.02 14.04; C101 12.99 9.55 14.91; H102 10.65 10.66 15.57; H103 10.38 11.43 14.00; H104 11.78 11.89 15.00; H105 13.61 8.81 14.40; H106 12.58 9.09 15.82; H107 13.65 10.37 15.23; C108 13.96 12.70 13.00; N109 14.28 11.39 12.57; C110 15.49 10.86 13.11; H111 12.88 12.89 12.96; H112 14.46 13.53 12.39; H113 14.31 12.91 14.02; H114 16.42 11.21 12.57; H115 15.49 9.77 13.06; H116 15.65 11.16 14.15; C117 9.47 8.25 13.17; N118 10.76 7.96 12.52; C119 11.38 6.86 13.27; H120 9.61 8.42 14.24; H121 8.80 7.39 13.05; H122 9.00 9.13 12.73; H123 11.42 7.11 14.34; H124 10.79 5.94 13.14; H125 12.39 6.68 12.91"}, "notes_on_the_results": {"doubts": ["The program warned of the electronic state or energy of the lowest product (changed order, density in vacuum).", "The program warned of the lowest product in rev-vdW-DF2 (density in vacuum).", "The program warned of the lowest product in RPBE (density in vacuum).", "By the path's end, Ta75–Si97, Ta75–H98 and N90–Si97 formed, and Si97–H98 parted too. The equation doesn't show that, and the energies include it.", "The program warned of the electronic state or energy of the path's start (density in vacuum, unconfirmed state).", "The program warned of the electronic state or energy of the saddle (changed order, density in vacuum, unconfirmed state).", "The program warned of the electronic state or energy of the path's end (density in vacuum, unconfirmed state).", "The program warned of the electronic state or energy of the adsorbed complex (changed order, density in vacuum, unconfirmed state)."]}, "run_times": ["search for the step's paths with the learned potential PET-MAD and D3(BJ), 2 runs (125 atoms): 5,458 to 6,925 s each on 16 vCPUs (AMD EPYC, Intel Xeon).", "first guesses at the step's saddles with the learned potential PET-MAD and D3(BJ), 2 runs (125 atoms): 353 to 732 s each on 16 vCPUs (AMD EPYC).", "searches for saddles and their ends with a learned potential, and not DFT, 6 runs (125 atoms): 9 to 491 s each on one shared H100.", "turning groups about their bonds, with no energies, 2 runs: 3 to 4 s each on 4 vCPUs (AMD EPYC, Intel Xeon).", "relaxations with a learned potential, and not DFT, 3 runs (125 atoms): 68 to 97 s each on one shared H100.", "checks of the proposed structures with the learned potential PET-MAD and D3(BJ), 3 runs (125 atoms): 34 to 332 s each on 8 vCPUs (AMD EPYC, Intel Xeon).", "r²SCAN+rVV10 relaxation in our DFT code, with the learned potential PET-MAD choosing the steps (96 atoms): 618 s on 16 vCPUs (AMD EPYC).", "a run of our DFT code that needed more memory (96 atoms): 10,564 s on 16 vCPUs (AMD EPYC).", "r²SCAN+rVV10 single point in our DFT code, with a search for lower electronic states, 15 runs (96 to 125 atoms): 1,990 to 5,777 s each on 32 vCPUs (AMD EPYC, AMD EPYC 9755, Intel Xeon).", "r²SCAN+rVV10 relaxation of a molecule in our DFT code, with the learned potential PET-MAD choosing the steps (29 atoms): 38 s on 8 vCPUs (AMD EPYC).", "r²SCAN+rVV10 single point of a molecule in our DFT code, with a search for lower electronic states (29 atoms): 42 s on 8 vCPUs (AMD EPYC).", "r²SCAN+rVV10 search for saddles and their ends in our DFT code, with the learned potential PET-MAD choosing the steps, 2 runs (125 atoms): 50,575 to 54,202 s each on 32 vCPUs (Intel Xeon, Intel Xeon 6975P-C).", "r²SCAN+rVV10 relaxation in our DFT code, with the learned potential PET-MAD choosing the steps, 11 runs (125 atoms): 3,964 to 11,322 s each on 32 vCPUs (AMD EPYC, AMD EPYC 9755, Intel Xeon).", "search for the lowest product with the learned potential PET-MAD and D3(BJ) (125 atoms): 907 s on 16 vCPUs (AMD EPYC).", "rev-vdW-DF2 single point of a molecule in our DFT code, with a search for lower electronic states (29 atoms): 35 s on 8 vCPUs (AMD EPYC).", "RPBE single point of a molecule in our DFT code, with a search for lower electronic states (29 atoms): 21 s on 8 vCPUs (AMD EPYC).", "rev-vdW-DF2 single point in our DFT code, with a search for lower electronic states, 4 runs (96 to 125 atoms): 350 to 1,122 s each on 32 vCPUs (AMD EPYC, AMD EPYC 9755, Intel Xeon).", "RPBE single point in our DFT code, with a search for lower electronic states, 4 runs (96 to 125 atoms): 631 to 2,104 s each on 32 vCPUs (AMD EPYC, AMD EPYC 9755).", "r²SCAN+rVV10 force constants by finite differences in our DFT code, 5 runs (125 atoms): 9,203 to 22,939 s each on 32 vCPUs (AMD EPYC, AMD EPYC 9755).", "r²SCAN+rVV10 force constants by finite differences in our DFT code, 2 runs (29 atoms): 769 to 909 s each on 8 vCPUs (AMD EPYC 9755, Intel Xeon).", "r²SCAN+rVV10 force constants by finite differences in our DFT code, 2 runs (96 atoms): 4,023 to 5,064 s each on 16 vCPUs (AMD EPYC, Intel Xeon).", "rev-vdW-DF2 single points on 3 structures in our DFT code, with a search for lower electronic states (125 atoms): 3,073 s on 32 vCPUs (AMD EPYC 9755).", "RPBE single points on 3 structures in our DFT code, with a search for lower electronic states (125 atoms): 5,870 s on 32 vCPUs (AMD EPYC 9755)."]}